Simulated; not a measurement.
{"formula": "Ir2ZnB2", "space_group": "I4/mmm", "property": "Seebeck coefficient against doping and temperature", "of": {"carriers": "electrons"}, "method": {"name": "Boltzmann equation at a constant relaxation time, on r²SCAN's bands with spin–orbit coupling", "program": "The DFT code and BoltzTraP2 26.3.1", "known_error": "In our tests on six undoped semimetals at 300 K, it had the wrong sign in four, and missed the measured coefficients by 9 to 177 μV/K. In later tests with the DFT code on ScAs and WSi₂, whose bands overlap by over 1 eV, it had the right signs, and missed their small coefficients by up to 7 μV/K. Our only test on a doped crystal whose bands overlap by over 0.1 eV in r²SCAN was Cu₃SbSe₄, which is really a semiconductor, and there it missed measured coefficients by up to 340 μV/K."}, "notes": ["BoltzTraP2 interpolated the bands from 771 k-points that symmetry leaves distinct, and misses further points near the edges by about 4 meV.", "Each mass is that of one parabolic band with as many electrons and the same conductivity or Seebeck coefficient. Those are of the electrons alone, and count the undoped crystal's own among them.", "The values without an axis are for grains of all orientations side by side.", "While one sign of carrier conducts, the coefficient depends on how the relaxation time changes with energy, and not on its length. The second set of values has scattering in proportion to the density of states, which in doped crystals missed measurements by more, nearly always falling short, and sometimes had the wrong sign. Among undoped semimetals it had the measured sign in CoSi, NbP, NbAs, TaAs and ScAs, but on r²SCAN's bands not in Fe₂VAl.", "Doping only moves the Fermi level in the static crystal's bands, which is crude at 10²¹ per cm³. Phonon drag and polarons are left out, and whether the crystal can be so doped or so heated isn't calculated."], "caution": "Some of these results are doubtful; see the notes after them.", "values": {"net_doping_per_cm3": [1e+18, 1e+19, 1e+20, 1e+21], "seebeck_coefficient_microvolt_per_K": {"300 K": [9, 8, 7, -12], "600 K": [8, 8, 6, -17], "900 K": [7, 7, 5, -13]}, "seebeck_coefficient_with_scattering_by_density_of_states_microvolt_per_K": {"300 K": [22, 23, 25, 35], "600 K": [43, 43, 44, 51], "900 K": [56, 56, 57, 60]}, "seebeck_coefficient_by_axis_microvolt_per_K": {"a": {"300 K": [11, 11, 10, -8], "600 K": [14, 14, 12, -10], "900 K": [15, 15, 13, -5]}, "c": {"300 K": [-35, -35, -36, -46], "600 K": [-82, -82, -82, -85], "900 K": [-119, -118, -118, -113]}}, "conductivity_over_relaxation_time_1e18_per_ohm_m_s": {"300 K": [120, 120, 120, 120], "600 K": [130, 130, 130, 130], "900 K": [150, 150, 150, 150]}, "conductivity_over_relaxation_time_by_axis_1e18_per_ohm_m_s": {"a": {"300 K": [170, 170, 170, 170], "600 K": [190, 190, 190, 180], "900 K": [210, 210, 210, 200]}, "c": {"300 K": [22, 22, 23, 34], "600 K": [23, 23, 24, 35], "900 K": [25, 25, 26, 35]}}, "undoped_seebeck_coefficient_microvolt_per_K": {"300 K": 9, "600 K": 8, "900 K": 7}, "undoped_seebeck_coefficient_with_scattering_by_density_of_states_microvolt_per_K": {"300 K": 22, "600 K": 43, "900 K": 56}, "undoped_seebeck_coefficient_by_axis_microvolt_per_K": {"a": {"300 K": 11, "600 K": 14, "900 K": 15}, "c": {"300 K": -35, "600 K": -82, "900 K": -119}}, "undoped_conductivity_over_relaxation_time_1e18_per_ohm_m_s": {"300 K": 120, "600 K": 130, "900 K": 150}, "undoped_conductivity_over_relaxation_time_by_axis_1e18_per_ohm_m_s": {"a": {"300 K": 170, "600 K": 190, "900 K": 210}, "c": {"300 K": 22, "600 K": 23, "900 K": 25}}, "undoped_carriers_of_each_sign_per_cm3": {"300 K": 4.5e+20, "600 K": 5.9e+20, "900 K": 7.9e+20}, "fermi_level_above_the_conduction_band_bottom_eV": {"300 K": [0.16, 0.16, 0.17, 0.24], "600 K": [0.14, 0.15, 0.15, 0.22], "900 K": [0.13, 0.13, 0.13, 0.2]}, "conductivity_mass_in_electron_masses": {"300 K": [0.37, 0.37, 0.38, 0.44], "600 K": [0.43, 0.43, 0.43, 0.49], "900 K": [0.52, 0.52, 0.52, 0.57]}, "seebeck_mass_in_electron_masses": {"300 K": [1.6, 1.6, 1.7, 2.5], "600 K": [2.1, 2.1, 2.1, 2.5], "900 K": [2.3, 2.3, 2.3, 2.4]}, "highest_power_factor_over_relaxation_time_1e10_W_per_m_K2_s": {"300 K": 1.7, "600 K": 3.7, "900 K": 2.6}, "doping_at_that_power_factor_per_cm3": {"300 K": 1e+21, "600 K": 1e+21, "900 K": 1e+21}, "seebeck_coefficient_at_that_power_factor_microvolt_per_K": {"300 K": -12, "600 K": -17, "900 K": -13}, "overlap_of_these_bands_eV": 0.36}, "structure": {"cell": {"a": 2.967, "c": 12.607}, "sites": [["Ir", "4e", 0, 0, 0.3729], ["Zn", "2a", 0, 0, 0], ["B", "4d", 0, 0.5, 0.25]], "relaxed_in": "r²SCAN", "starting_structure": "a measured one from the Crystallography Open Database"}, "ground_state": {"method": "r²SCAN", "program": "dft", "energy_above_hull_meV_per_atom": 0, "magnetic_order": "none"}, "notes_on_the_results": {"notes": ["The undoped crystal's own electrons and holes change the coefficient by 10 μV/K or more up to 10²¹ per cm³ at 300 K, up to 10²¹ at 600 K and up to 10²¹ at 900 K, and the second set's often at heavier doping and lower temperature too. Those values, of which some even have their sign reversed, hang on the overlap, and on giving electrons and holes the same relaxation time. r²SCAN can close a real gap. HSE06 gives these bands no gap.", "The bands have an overlap of 0.36 eV, against an overlap of 0.47 eV without spin–orbit coupling. A narrow gap or an overlap can change much with the method, and these results with it.", "Within 0.3 eV of their bottom, the conduction bands have minima at a point near k = (0.42, 0.42, 1) (4 valleys), at a point near k = (0.44, 0, 0) (4 valleys, 0.18 eV higher) and at a point near k = (0.45, 0.45, 0.01) (4 valleys, 0.27 eV higher). Here k is in the reciprocal axes of the conventional cell. Valleys with a barrier of under 15 meV between them count as one.", "If the real crystal has a gap, even HSE06 may leave it too narrow or closed, since the structure was relaxed without one, which can move the bonds that set it.", "The undoped values hang on the overlap, and the coefficient above all on the assumption that electrons and holes have the same relaxation time.", "The highest power factor is sought among the dopings of 10¹⁷ to 10²¹ per cm³ that give the coefficient the carriers' own sign, and leave the Fermi level within 0.5 eV of the overlap. At 300, 600 and 900 K it is still rising at one of those limits. At 300, 600 and 900 K its coefficient is under 100 μV/K in size, so the carriers' own conduction of heat would leave a poor thermoelectric."]}, "run_times": {"this_property": ["r²SCAN+SOC single point with band energies, 4 runs (5 atoms, 1,125 k-points): from 9 s (bands at 72 k-points) to 12 s (bands at 272 k-points) on 16 vCPUs (AMD EPYC), summing to 44 s.", "BoltzTraP2, band interpolation and Boltzmann transport (5 atoms, 5 bands, 771 irreducible k-points): 59 s on 4 vCPUs (AMD EPYC).", "BoltzTraP2, band interpolation and search for valleys (5 atoms, 5 bands, 771 irreducible k-points): 55 s on 4 vCPUs (AMD EPYC).", "Together these used 19 vCPU-minutes."]}}